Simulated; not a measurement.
{"formula": "LaMn2AmO6", "space_group": "Pmc2_1", "property": "electric field gradients and quadrupole couplings", "method": {"name": "r²SCAN+U (U = 1.7 eV on Mn)", "program": "dft", "known_error": "In our tests on 74 crystals, none a known magnet or with a U, 83 quadrupole couplings lay typically 10% from the measured ones, but small ones can be far off, and in four salts with nearly degenerate d orbitals Fe's Mössbauer splittings were mostly 1.6 to 3 times too large."}, "notes": ["The gradients are for atoms at rest. Vzz is the tensor's principal value of largest size. A coupling is the size of eQVzz/h, for the isotope's tabulated quadrupole moment Q (Stone, IAEA, INDC(NDS)-0833, 2021). A site's number counts its element's sites in the structure's order.", "Spin–orbit coupling is left out, which can move the gradients at and beside Am. In our tests it moved some heavy elements' by next to nothing, and Bi's in Bi₂Se₃ by over half.", "The gradients are those of the magnetic state, whose order, uneven filling of the orbitals or slight distortion can give a site a gradient or an asymmetry that the structure's symmetry forbids. Where it makes a site's atoms differ, the largest is given. An NQR line leaves out the hyperfine field of that order, which would split it.", "The remaining notes are on the crystal's structure and ground state.", "Nearly all the compounds of Am from which the hull is built are copies of like elements' compounds, so a missing competing phase is likelier than usual.", "A partly filled 5f shell has several states in r²SCAN, and a calculation can end in one that is up to 0.1 eV per atom above the lowest, with another gap and another ranking of the magnetic orders. In our tests against measurement, r²SCAN bound trivalent americium too weakly, by about 0.8 eV for each Am atom, and tetravalent by 0.4. So it can make americium divalent where it really isn't.", "The ground state's moments on americium are the spins alone, without the orbital moments that spin–orbit coupling brings. In trivalent americium, the usual kind, the orbital moment cancels the spin, so americium may really have no moment.", "r²SCAN puts the filled 5f levels of americium too high and the empty ones too low, so the real gap may be much wider than r²SCAN's, as it was by 1.5 to 2 eV in our tests of three dioxides.", "With spin–orbit coupling a gap in r²SCAN+U is usually too narrow, so it needn't be nearer the real one than the gap without.", "r²SCAN+U can choose the wrong magnetic order, or give one to a crystal that really has none."], "caution": "The crystal's structure or ground state is in some doubt; see the notes after the results.", "values": {"sites": {"La": {"Vzz_1e21_V_per_m2": 13.0, "asymmetry": 0.53, "isotope": "139La", "quadrupole_coupling_size_MHz": 64.7, "highest_NQR_line_MHz": 13.4}, "Mn": {"Vzz_1e21_V_per_m2": -0.75, "asymmetry": 0.31, "Vzz_axis": "at 70° to its shortest bond (to O)", "isotope": "55Mn", "quadrupole_coupling_size_MHz": 5.97, "highest_NQR_line_MHz": 1.76}, "Am": {"Vzz_1e21_V_per_m2": null}, "O1": {"Vzz_1e21_V_per_m2": 6.2, "asymmetry": 0.24, "isotope": "17O", "quadrupole_coupling_size_MHz": 3.84, "highest_NQR_line_MHz": 1.14}, "O2": {"Vzz_1e21_V_per_m2": 5.36, "asymmetry": 0.23, "isotope": "17O", "quadrupole_coupling_size_MHz": 3.32, "highest_NQR_line_MHz": 0.986}, "O3": {"Vzz_1e21_V_per_m2": 5.47, "asymmetry": 0.53, "isotope": "17O", "quadrupole_coupling_size_MHz": 3.38, "highest_NQR_line_MHz": 0.967}, "O4": {"Vzz_1e21_V_per_m2": 5.14, "asymmetry": 0.42, "isotope": "17O", "quadrupole_coupling_size_MHz": 3.18, "highest_NQR_line_MHz": 0.924}}}, "structure": {"cell": {"a": 7.644, "b": 5.471, "c": 5.82}, "sites": [["La", "2a", 0, 0.2398, 0], ["Mn", "4c", 0.2535, 0.2496, 0.4409], ["Am", "2b", 0.5, 0.2576, 0.878], ["O", "2a", 0, 0.3254, 0.4249], ["O", "2b", 0.5, 0.161, 0.4665], ["O", "4c", 0.2142, 0.037, 0.7582], ["O", "4c", 0.2948, 0.4624, 0.1213]], "relaxed_in": "r²SCAN+U (U = 1.7 eV on Mn)", "starting_structure": "a guess, made by putting other elements into another crystal's structure, with its cell estimated from like compounds, by learned potentials and a fit to DFT's volumes"}, "ground_state": {"method": "r²SCAN+U", "program": "dft", "energy_above_hull_meV_per_atom": 13, "magnetic_order": "ferrimagnetic"}, "notes_on_the_results": {"notes": ["In 10²¹ V/m², Vzz comes out as −27.9 (asymmetry 0.42) at Am. That isn't given as a value, since the f shell may be partly filled, and this calculation can't be relied on for which of its orbitals are filled.", "By Löwdin's projections, Mn's d orbitals hold 5.06 electrons, and dxy + dx²−y² − (dxz + dyz)/2 − dz² is −0.21, with z along the axis of Vzz. These counts move charge from anions to cations, so they compare only between sites with like neighbours, and to about 0.03 electron. A positive imbalance makes Vzz more positive, but uneven p orbitals, which aren't counted, often outweigh it.", "The remaining notes are on the crystal's structure and ground state.", "The electrons with a U may settle in several states, and this is the lowest that a search found in this cell."]}, "run_times": {"this_property": ["r²SCAN+U single point with electric field gradients (20 atoms, 392 k-points, spin-polarised): 2.5 min on 16 vCPUs (Intel Xeon).", "r²SCAN+U single point (20 atoms, 392 k-points, spin-polarised): 4.2 min on 16 vCPUs (Intel Xeon).", "Together these used 1.8 vCPU-hours."]}}